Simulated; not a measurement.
{"formula": "AgGeSiP3", "space_group": "Cm", "property": "phonon spectrum", "method": {"name": "harmonic phonons by finite displacements in r²SCAN", "program": "The DFT code for the forces and phonopy 4.13 for the dynamical matrices, with our own scripts for the force constants, their interpolation and the sums", "known_error": "In our tests on crystals that r²SCAN makes metals without moments, the entropy at 298 K was typically 2% from the measured one and at worst 13% too low (13 crystals), the highest optical frequency at Γ, without any longitudinal shift, typically 4% and at worst 14% (14), and the zone's boundary wasn't tested. Those tests had phonopy's usual interpolation, and not this one, which hasn't been tested against measurement. It's least sure for the softest sound waves, which it can make too stiff or too soft, and so for the displacements, above all in layers, chains or molecules."}, "notes": ["The force constants are from frozen waves at 6 distinct wavevectors, on a superlattice that is at least 7 Å across.", "The electrons are smeared by 0.15 eV, which weakens any anomaly that comes from the Fermi surface.", "On a superlattice under 10 Å across the displacements may be off by 5% or more, since it has few of the long waves on which they rest.", "The sums over the modes are given whether or not the crystal survives to each temperature, and leave out anharmonicity, thermal expansion and the electrons' part.", "The k-points can move a metal's low modes far: in our tests a denser mesh raised one by half in one metal, and made a large imaginary one real in another.", "An instability that the Fermi surface causes between the calculated wavevectors could be missed, as could a weak one to a uniform strain.", "The Debye temperature is that of a Debye spectrum with the same mean frequency, and can lie far from the usual one, which rests on the sound waves.", "Wavevectors q are in the reciprocal axes of the conventional cell."], "caution": "Some of these results are doubtful; see the notes after them.", "structure": {"cell": {"a": 12.743, "b": 3.753, "c": 5.608, "beta": 115.89}, "sites": [["Ag", "2a", 0, 0, 0], ["Ge", "2a", 0.3336, 0, 0.3368], ["Si", "2a", 0.6635, 0, 0.665], ["P", "2a", 0.1735, 0, 0.9139], ["P", "2a", 0.5033, 0, 0.2928], ["P", "2a", 0.8218, 0, 0.5803]], "relaxed_in": "r²SCAN", "starting_structure": "a calculated one from the Open Quantum Materials Database"}, "values": {"has_imaginary_modes": false, "highest_frequency_cm-1": 518, "optical_frequencies_at_gamma_cm-1": [49, 111, 125, 131, 227, 231, 236, 287, 339, 345, 371, 376, 405, 464, 503], "frequencies_at_zone_boundary_cm-1": {"q = (1, 0, 0)": [40, 59, 70, 87, 114, 120, 143, 194, 234, 240, 281, 339, 345, 371, 401, 412, 465, 518], "q = (1, 0, 1/2)": [41, 70, 81, 86, 107, 108, 143, 210, 229, 231, 298, 335, 345, 374, 400, 408, 467, 513], "q = (0, 0, 1/2)": [41, 71, 80, 83, 108, 109, 149, 195, 228, 241, 304, 335, 343, 373, 397, 410, 469, 509], "q = (1/2, 1/2, 1/2)": [64, 66, 77, 124, 125, 147, 215, 233, 258, 292, 306, 337, 353, 356, 371, 404, 445, 489], "q = (1/2, 1/2, 0)": [71, 72, 79, 119, 129, 157, 199, 229, 252, 295, 308, 324, 354, 369, 376, 402, 447, 488]}, "dispersion_cm-1": {"(ζ, 0, 0)": {"ζ = 0": [0, 0, 0, 49, 111, 125, 131, 227, 231, 236, 287, 339, 345, 371, 376, 405, 464, 503], "ζ = 1/4*": [18, 28, 43, 49, 109, 124, 129, 224, 231, 236, 287, 339, 345, 369, 383, 406, 464, 505], "ζ = 1/2*": [32, 52, 52, 76, 110, 121, 126, 215, 233, 236, 285, 339, 345, 369, 392, 408, 464, 510], "ζ = 3/4*": [38, 57, 67, 84, 116, 122, 130, 202, 234, 238, 282, 339, 345, 370, 399, 411, 465, 515], "ζ = 1": [40, 59, 70, 87, 114, 120, 143, 194, 234, 240, 281, 339, 345, 371, 401, 412, 465, 518]}, "(0, ζ, 0)": {"ζ = 0": [0, 0, 0, 49, 111, 125, 131, 227, 231, 236, 287, 339, 345, 371, 376, 405, 464, 503], "ζ = 1/4*": [53, 60, 63, 108, 118, 130, 192, 232, 233, 266, 291, 337, 347, 364, 370, 412, 456, 493], "ζ = 1/2*": [70, 74, 76, 117, 129, 158, 199, 231, 252, 295, 311, 325, 347, 370, 378, 403, 447, 488], "ζ = 3/4*": [61, 71, 78, 109, 120, 144, 197, 207, 238, 267, 291, 331, 341, 368, 389, 413, 457, 501], "ζ = 1": [40, 59, 70, 87, 114, 120, 143, 194, 234, 240, 281, 339, 345, 371, 401, 412, 465, 518]}, "(0, 0, ζ)": {"ζ = 0": [0, 0, 0, 49, 111, 125, 131, 227, 231, 236, 287, 339, 345, 371, 376, 405, 464, 503], "ζ = 1/8*": [23, 29, 47, 51, 111, 121, 128, 226, 231, 234, 290, 340, 344, 368, 383, 406, 465, 504], "ζ = 1/4*": [37, 54, 59, 81, 113, 114, 122, 217, 230, 235, 297, 341, 341, 368, 390, 408, 466, 506], "ζ = 3/8*": [41, 69, 73, 84, 109, 113, 135, 203, 229, 239, 303, 336, 342, 371, 395, 409, 468, 508], "ζ = 1/2": [41, 71, 80, 83, 108, 109, 149, 195, 228, 241, 304, 335, 343, 373, 397, 410, 469, 509]}}, "density_of_states": {"bin_width_cm-1": 40, "percent_of_modes": [1, 16, 9, 9, 2, 12, 5, 8, 11, 11, 6, 6, 6]}, "mean_frequency_cm-1": 253, "mean_frequency_by_element_cm-1": {"Ag": 95, "Ge": 188, "Si": 337, "P": 299}, "debye_temperature_of_the_mean_frequency_K": 485, "widest_gap_cm-1": 31, "branch_groups": [{"branches": 16, "range_cm-1": [0, 414], "kinetic_energy_percent": {"P": 50, "Ag": 19, "Ge": 19, "Si": 12}}, {"branches": 1, "range_cm-1": [445, 469], "kinetic_energy_percent": {"Si": 51, "P": 49}}, {"branches": 1, "range_cm-1": [487, 518], "kinetic_energy_percent": {"Si": 56, "P": 43}}], "zero_point_energy_meV_per_atom": 47.1, "vibrational_free_energy_meV_per_atom": {"50 K": 47, "100 K": 44, "200 K": 29, "298 K": 6, "600 K": -106, "1000 K": -311}, "vibrational_entropy_J_per_K_mol_atoms": {"50 K": 3.0, "100 K": 8.5, "200 K": 18.8, "298 K": 26.8, "600 K": 42.9, "1000 K": 55.3}, "isochoric_heat_capacity_J_per_K_mol_atoms": {"50 K": 5.3, "100 K": 11.1, "200 K": 18.5, "298 K": 21.5, "600 K": 24.0, "1000 K": 24.6}, "isochoric_specific_heat_at_298_K_J_per_g_K": 0.428, "mean_on_site_force_constant_N_per_m": {"Ag": 80, "Ge": 200, "Si": 220, "P": 186}, "rms_displacement_along_one_axis_at_298_K_Å": {"Ag": 0.118, "Ge": 0.085, "Si": 0.084, "P": 0.089}, "rms_displacement_along_one_axis_at_0_K_Å": {"Ag": 0.046, "Ge": 0.041, "Si": 0.049, "P": 0.049}, "rms_displacement_by_axis_at_298_K_Å": {"Ag": {"a": 0.106, "b": 0.138, "c": 0.107}, "Ge": {"a": 0.083, "b": 0.086, "c": 0.086}, "Si": {"a": 0.081, "b": 0.086, "c": 0.085}, "P": {"a": 0.084, "b": 0.096, "c": 0.086}}}, "ground_state": {"method": "r²SCAN", "program": "dft", "energy_above_hull_meV_per_atom": 22, "magnetic_order": "none"}, "notes_on_the_results": {"notes": ["For the interpolation, each force constant is shared among its pair's periodic images, with weights that fall as the seventh power of their distance, and the shares are then adjusted to meet Born and Huang's conditions of rotational invariance and zero stress. That leaves the modes at the superlattice's own wavevectors as they were calculated.", "The zone's boundary is listed only where a wave doubles the cell. The softest mode there has 82% of its kinetic energy on Ag and 16% on P, and moves the atoms mostly along b. Ag moves furthest.", "It's calculated as a metal, without LO–TO splitting, so if the real crystal has a gap, the top of each band of modes may be too low.", "The dispersion's lines are in the reciprocal axes of the conventional cell, and run from Γ up to the wave that doubles the primitive cell. A point with * is interpolated, which is least sure for the lowest branches, and can make a real mode imaginary, or an imaginary one real. On a superlattice under 10 Å across, a low mode with * can be off by half or more, as one was in our test of HfVGe.", "The remaining notes are on the crystal's structure and ground state.", "The ground state's bands, in r²SCAN, touch or overlap only slightly, and that functional can close a real gap."]}, "run_times": {"this_property": ["r²SCAN single point, 97 runs: from 15 s (6 atoms, 840 k-points) to 42 s (12 atoms, 420 k-points) on 16 vCPUs (AMD EPYC), summing to 49 min.", "phonopy, phonon spectrum and thermal properties from given force constants (6 atoms): 2 s on 4 vCPUs (AMD EPYC).", "phonopy, phonon spectrum and thermal properties from given force constants (6 atoms): 1 s on 1 vCPU (Intel Xeon).", "phonopy, phonon density of states from given force constants (6 atoms): 1 s on 1 vCPU (Intel Xeon).", "phonopy, phonon dispersion from given force constants (6 atoms): 1 s on 1 vCPU (Intel Xeon).", "Together these used 13 vCPU-hours."]}}